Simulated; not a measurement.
{"formula": "NaY(IO3)4", "space_group": "Cc", "property": "spin–orbit splittings at the band edges", "method": {"name": "r²SCAN with spin–orbit coupling", "program": "dft", "known_error": "In our tests on 11 semiconductors with no atom heavier than tellurium, r²SCAN's split-off energies were typically 5% under the measured ones (in Carrier and Wei, arXiv:cond-mat/0403409), while its gaps are usually too narrow, and its spin splittings have had only one test against measurement (Sakano et al., arXiv:1205.3005)."}, "notes": ["The bands, and so the gap, were made self-consistent with spin–orbit coupling, with no atom moved.", "Coordinates of k are in the reciprocal axes of the conventional cell.", "The remaining notes are on the crystal's structure and ground state.", "The gap in r²SCAN+rVV10 is typically 20 to 30% too narrow, by our tests."], "structure": {"cell": {"a": 31.014, "b": 5.516, "c": 12.486, "beta": 91.02}, "sites": [["Na", "4a", 0.0004, 0.231, -0.0031], ["Na", "4a", 0.0747, 0.2767, 0.4049], ["Y", "4a", 0.1635, 0.1905, 0.7986], ["Y", "4a", 0.46, 0.2882, 0.7945], ["I", "4a", 0.0445, 0.2538, 0.752], ["I", "4a", 0.1019, 0.1994, 0.0916], ["I", "4a", 0.1828, 0.2967, 0.5063], ["I", "4a", 0.242, 0.2601, 0.2014], ["I", "4a", 0.2807, 0.1792, 0.9304], ["I", "4a", 0.3436, 0.3093, 0.6593], ["I", "4a", 0.3823, 0.2465, 0.3856], ["I", "4a", 0.439, 0.1941, 0.0884], ["O", "4a", 0.0148, 0.4971, 0.8158], ["O", "4a", 0.0228, 0.0138, 0.8377], ["O", "4a", 0.0638, 0.4481, 0.0955], ["O", "4a", 0.0627, 0.0192, 0.5462], ["O", "4a", 0.0936, 0.3273, 0.83], ["O", "4a", 0.1056, 0.1048, 0.2325], ["O", "4a", 0.1463, 0.0906, 0.4331], ["O", "4a", 0.1507, 0.3327, 0.6264], ["O", "4a", 0.1616, 0.4291, 0.9476], ["O", "4a", 0.1963, 0.0579, 0.1715], ["O", "4a", 0.2146, 0.469, 0.2897], ["O", "4a", 0.2303, 0.0541, 0.8748], ["O", "4a", 0.2386, 0.4355, 0.0778], ["O", "4a", 0.2835, 0.0038, 0.5506], ["O", "4a", 0.3056, 0.4714, 0.7419], ["O", "4a", 0.3164, 0.0057, 0.8455], ["O", "4a", 0.3424, 0.5002, 0.5414], ["O", "4a", 0.3848, 0.054, 0.5044], ["O", "4a", 0.3926, 0.4381, 0.7219], ["O", "4a", 0.4076, 0.0387, 0.2921], ["O", "4a", 0.4305, 0.4279, 0.417], ["O", "4a", 0.461, 0.0914, 0.6358], ["O", "4a", 0.4708, 0.1717, 0.9691], ["O", "4a", 0.4749, 0.4021, 0.1635]], "relaxed_in": "r²SCAN+rVV10", "starting_structure": "a measured one from the Crystallography Open Database"}, "values": {"r²SCAN_gap_without_the_coupling_eV": 3.69, "r²SCAN_gap_with_the_coupling_eV": 3.64, "valence_top_at": "near k = (1, 0.33, 0)", "conduction_bottom_at": "near k = (0, 0, 0.17)", "valence_spin_splitting_meV": 9, "conduction_spin_splitting_meV": 17, "conduction_spin_splitting_coefficient_α_eV_Å": 0.17}, "ground_state": {"method": "r²SCAN+rVV10", "program": "dft", "energy_above_hull_meV_per_atom": 0, "magnetic_order": "none"}, "notes_on_the_results": {"notes": ["Without the coupling, neither edge is a threefold level that lies clear of the other bands, so no split-off energy is given.", "Spins at the valence edge: the band's two branches lie 8.6 meV apart. The edge is a valley away from the k-points at which time reversal makes them meet, so it has no linear coefficient.", "Spins at the conduction edge: the band's two branches lie 17 meV apart. The edge lies 0.084 Å⁻¹ from Γ, where time reversal makes them meet, and 3.2 meV lower than the band there. Near Γ they part by 2αk, with a linear coefficient α of 0.17 eV Å along [0 1 0], 0.12 roughly along [1 0 3], and next to nothing at right angles to both. The edge's offset is partly in a direction with less splitting, and parts the levels only as 0.051 Å⁻¹ would at the largest α. The spins mix Rashba's pattern with Dresselhaus's. Their component along any one axis makes up at most 73% of their squared length, with each direction of k weighted by its splitting squared. But the spin–orbit field that splits the branches keeps less to one axis than the spins do, since they follow it more fully along some axes than along others. The field's share, which is the largest α² over the sum of α² along α's three principal axes, is 69%, and counts as the overall share. Rashba's pattern makes up 63% of the spins' squared length, with the same weights."]}, "run_times": {"this_property": ["r²SCAN single point, 2 runs (72 atoms): 15 s (10 k-points) and 50 s (40 k-points) on 16 vCPUs (AMD EPYC).", "r²SCAN single point with band energies, 2 runs (72 atoms, 10 k-points): 75 s (bands at 14 k-points) and 2.0 min (bands at 33 k-points) on 16 vCPUs (Intel Xeon).", "r²SCAN+SOC single point with band energies (72 atoms, 10 k-points, with a search for the band edges over many further k-points): 8.2 min on 16 vCPUs (AMD EPYC).", "Together these used 3.3 vCPU-hours."]}}